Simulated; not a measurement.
{"formula": "ZrNi5", "space_group": "F-43m", "property": "surface energy and work function", "of": {"face": "(1 1 1)", "terminations": ["half a plane of Ni, with Ni at 0.46 Å and Zr at 0.96 Å beneath it as cut", "half a plane of Ni, with 3 Ni at 1.43 Å beneath it as cut"]}, "method": {"name": "r²SCAN on a slab", "program": "dft", "known_error": "In our r²SCAN tests on four faces of Fe and Ni, work functions were 0.25 to 1.0 eV too low, and Fe's mean surface energy matched measurement; other magnets' are untested."}, "notes": ["Those differ slightly, which adds to the error of any difference between the runs, and can by itself fail a check.", "The slab was started in the crystal's magnetic order, and no other was tried at the face.", "The surface stress is rough: in our test on one face of a metal, it went from 0.8 to 1.9 N/m with the mesh and the thickness.", "The moments are sizes, for each element's outermost atoms, however deep those lie. Each is within a sphere whose radius is about 0.4 of its atom's shortest bond, so a change in that bond at the face changes the value by that alone.", "The cut leaves half of one plane on each side, and a face that ends in a whole plane can have very different values.", "The cut breaks 47.0 Ni–Ni (2.32 to 2.75 Å) and 26.1 Zr–Ni (2.76 to 2.88 Å) bonds per nm², for the two new faces together.", "The slab's two sides differ, so its energy and stress are their means, and any pair of numbers is in the order of the terminations.", "The slab is bare and stoichiometric. A learned potential (PET-OMat) chose its cut and starting positions, from which r²SCAN relaxed it, with its middle held. A reconstruction may have been missed, and no other thickness was tried.", "The remaining notes are on the crystal's structure and ground state.", "r²SCAN can give a metal moments that are too large, or that the real one lacks, and can choose the wrong order."], "structure": {"cell": {"a": 6.647}, "sites": [["Zr", "4a", 0, 0, 0], ["Ni", "4c", 0.25, 0.25, 0.25], ["Ni", "16e", 0.6235, 0.6235, 0.6235]], "relaxed_in": "r²SCAN", "starting_structure": "a calculated one from the Materials Project", "slab": {"atoms": 36, "thickness_A": 11.5, "surface_cell": {"a": 4.7, "b": 8.14, "gamma": 90.0}}}, "values": {"mean_surface_energy_J_per_m2": 2.4, "work_function_eV": [4.32, 4.73], "mean_tensile_surface_stress_averaged_over_directions_N_per_m": 0.8, "outer_atoms_move_out_from_slab_middle_A": [{"Ni": -0.36}, {"Ni": -0.56}], "moment_within_spheres_of_topmost_atoms_μB": [{"Ni": 0.56}, {"Ni": 0.67}], "their_moment_within_spheres_in_the_crystal_μB": [{"Ni": 0.7}, {"Ni": 0.7}]}, "ground_state": {"method": "r²SCAN", "program": "dft", "energy_above_hull_meV_per_atom": 0, "magnetic_order": "ferromagnetic"}, "notes_on_the_results": {"notes": ["Another cut of this face gives 2.32 J/m², as the mean of its two sides."]}, "run_times": {"this_property": ["The learned potential PET-OMat, first guess at the structure, which DFT may not use (6 atoms): 11 s on 4 vCPUs (Intel Xeon).", "The learned potential PET-OMat, screening and relaxations of candidate slabs, 3 runs (at most 96 atoms): from 50 s (1 face) to 2.5 min (7 faces) on 16 vCPUs (AMD EPYC), summing to 4.2 min.", "r²SCAN relaxation in a fixed cell (18 atoms, 64 k-points, spin-polarised, cell with vacuum, 4 steps): 1.9 min on 4 vCPUs (Intel Xeon 6975P-C).", "r²SCAN relaxation in a fixed cell, 4 runs (spin-polarised, cell with vacuum): from 1.7 min (24 atoms, 64 k-points, 4 steps) to 6.3 min (36 atoms, 40 k-points, 5 steps) on 16 vCPUs, summing to 13 min.", "r²SCAN single point, 2 runs (spin-polarised): 2.0 min (6 atoms, 2,448 k-points) and 7.6 min (18 atoms, 144 k-points, cell with vacuum) on 4 vCPUs.", "r²SCAN single point, 4 runs (spin-polarised): from 6 s (24 atoms, 144 k-points, cell with vacuum) to 11 s (36 atoms, 84 k-points, cell with vacuum) on one H100 GPU, summing to 31 s.", "r²SCAN single point, 3 runs (spin-polarised): from 90 s (48 atoms, 81 k-points, cell with vacuum) to 4.1 min (12 atoms, 1,428 k-points) on 16 vCPUs, summing to 8.3 min.", "r²SCAN single point (6 atoms, 2,880 k-points, spin-polarised): 11 min on 4 vCPUs (Intel Xeon 6975P-C).", "r²SCAN relaxation in a fixed cell (60 atoms, 24 k-points, spin-polarised, cell with vacuum, 5 steps): 7.9 min on 16 vCPUs (Intel Xeon).", "r²SCAN single point, 2 runs (spin-polarised): 3.7 min (60 atoms, 54 k-points, cell with vacuum) and 5.4 min (12 atoms, 1,512 k-points) on 16 vCPUs.", "Together these used 13 vCPU-hours and 31 s of an H100.", "These runs were for 6 cuts of its faces together."]}}